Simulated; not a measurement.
{"property": "capture of carriers at a defect's level", "host": "Hf₀.₅Zr₀.₅O₂ in hafnia's polar orthorhombic form, with Hf and Zr in alternate (001) planes", "formula": "HfZrO4", "space_group": "Pc", "defect": "C on a site of O next to N on a site of O", "symbol": "C_O–N_O", "level": "(0/-1)", "lies_on": "site 3 of O's 4 kinds (2 Hf and 2 Zr at a mean 2.19 Å in the crystal) and site 4 of O's 4 kinds (2 Hf and 2 Zr at a mean 2.19 Å in the crystal)", "method": "Every value is calculated by DFT, and not measured, in our plane-wave PAW DFT code. Each is under its method's name: the screened hybrid HSE06; DD-r²SCAN, which is r²SCAN with a share of 1/ε∞ = 0.205 of unscreened exact exchange; the middle-range hybrid HISS; or plain r²SCAN, whose gap is too narrow. The cell has 144 sites, on r²SCAN's lattice, with one mean-value k-point and smooth cutoffs centred on 510 eV (HSE06 and HISS) and 540 eV (DD-r²SCAN and r²SCAN). Each charge's start came from a search of many sites, shapes and spins in r²SCAN and HSE06, on an earlier build. HSE06 relaxed those starts. To find two states that a downhill path joins, one charge's structure is then given the other charge and relaxed. Each method relaxed both states at those spins, and followed each along the line through the minima, with closed shells kept unpolarised. Lower electronic states were searched for at both minima's structures, and not at the other points. The points take a looser SCF tolerance than the default, which moved a test's energy by under 0.2 meV. Where the carrier leaves its orbital on the defect, the difference of the two curves is extended as a straight line. Levels have Kumagai and Oba's correction (Phys. Rev. B 89, 195205), and count from that method's own band edges. The ions beyond the cell are added, as a second vibration that a point charge displaces, to the relaxation energies, Huang–Rhys factors, light, barriers and cross-sections. Cross-sections follow Alkauskas, Yan and Van de Walle (Phys. Rev. B 90, 075202), on each method's anharmonic curves. All take HSE06's electron–phonon coupling with the bands within 26 meV of the edge, uncorrected for the cell's charge, and a point charge's Sommerfeld factor at HSE06's harmonic mean mass. That analysis is by our own code. There is no spin–orbit coupling, dispersion term, vibrational entropy or narrowing of the gap by vibrations.", "lab_check": {"result": "This kind missed most of the marks that were set before it was compared with measurements. Only its levels passed. The figures are HSE06's, mostly for Si, Ge and GaN, and no gate oxide or silicon nitride was checked.", "levels": "Passed in HSE06 and DD-r²SCAN, and missed in the other two. 55 of 57 were found, and missed by 0.13 eV on average (10% of the gap), and by up to 0.67. DD-r²SCAN's missed by 0.13, HISS's by 0.18 and r²SCAN's by 0.28. Differences within a host missed by 0.14 eV, which is 90% of their mean size, though those over 0.2 eV had the right sign in 93% of pairs. The only three in oxides (Ga₂O₃ and ZnO) were all about 0.4 eV too shallow (34 to 71% of their depth). HSE06's gaps of GaN and AlN are 8% too narrow, and the other hybrids' 5 to 16% too wide. Oxides' gaps may be further off.", "relaxation_energies": "Missed. 20 were too large by 0.17 eV on average (53% of the measured mean), as an offset and not a factor, and the other hybrids' were larger still. In GaN about 0.07 eV of that comes from how the measured ones are defined. Changes within a host were good to 28%, and those over 0.1 eV had the right sign in 96% of pairs. Ten phonon energies were 37% too low, largely as they leave out the ions beyond the cell.", "light": "Missed. All 16 energies were too low, by 0.45 eV on average (17%; DD-r²SCAN's missed by 12% and HISS's by 11%) and by up to 1.3 in ZnO, though changes over 0.2 eV within a host all had the right sign. Ten widths in GaN were within 11% on average, but their order was unreliable.", "cross_sections": "Missed badly. 30 of 44 got a value. The 16 that release under three times their relaxation energy were off by a median factor of 10, and by up to 10⁵. The other 14 were off by a median factor of about 6,000, and by up to 10¹⁰ or more, nearly all too low, as were all 7 at attractive centres.", "barriers": "Missed. The cross-sections' own had a value for only 11, which missed by 0.02 eV on average, or as much as their size. Of the 16 classical barriers on the curves, 8 were under 0.1 eV, and the rest were 0.12 to 2.3 eV. So a high barrier or a small cross-section here doesn't show that the real capture is slow."}, "known_error": "A random sample, of 69 levels of 25 defects, was repeated in HSE06 in a cell about twice as large, at one k-point. In gaps over 2 eV the levels moved by 0.3% of the gap on average, the relaxation energies by 1.5% of their mean and the barriers by 5% of theirs. In narrower gaps those were 1.3%, 7% and 27%, the last mostly in a few cases. Cross-sections typically moved under twofold, but at worst by over 10⁵ (in Ge). By the later, fuller set of those repeats, about one in nine distances between the minima, and one in seven Huang–Rhys factors, moved by 10% or more. Searching 26 crossings in all coordinates changed their barriers by about 20% of their mean, and lowered 5 by over 0.1 eV. In a small cell, VASP's HSE06 repeated 172 sums of the two relaxation energies to 0.3% of their mean in the wider gaps, and to 0.5% in the narrower. In one more it ended in another electronic state, and was 55% higher. A barrier that rests on an extended curve is rough. Searching 61 defects again, with three times the random moves, found a lower state at 7 of their 183 stable charges (4%).", "definitions": "Q is the mass-weighted distance along the straight line from the higher charge's minimum (x = 0) to the lower's (x = 1). A charge's relaxation energy is its energy at the other's structure above its own minimum. Its phonon energy is from the cell's curvature along Q about that minimum, and its Huang–Rhys factor counts the phonons in its relaxation. A barrier on the curves is the least classical energy at which the two states meet, with the carrier at its band's edge. Tunnelling or a crossing off the line can make a real activation energy far lower, and a repulsive centre's field adds to it. Marcus's is (released − λ)²/4λ, for the mean relaxation energy λ, where the two are within twofold. A capture is inverted if it releases more than the final charge's relaxation energy. Light's energies are vertical ones, between the level and that band's edge. They're given where they lie in the gap and both charges keep the carrier on the defect, and don't show that it glows. A width is at half height, for a Gaussian. It takes one vibration along the line for all those in the cell, and so is narrower than they would give wherever soft and stiff ones both take part. A cross-section is for direct capture by many phonons alone, into one final structure, and is the coefficient over √(3kT/m), with the density-of-states mass. It leaves out capture through excited or hydrogen-like states, other vibrations, Auger capture and light, so a real one can be far larger. The carrier is taken to be in its band, though many oxides trap holes by themselves. A host's atom between the sites, with an empty site beside it, has sometimes just swung aside by about 1 Å, with its bonds whole. A small v is a vacancy.", "notes_with_values_in_HSE06_unless_they_name_another_method": ["In this host HSE06 traps a hole with no defect, about 0.35 eV from its band's edge. So a defect binds one only by as much as its level is deeper than that.", "Some of these results are doubtful; see the notes after them."], "band_gap_eV": {"HSE06": 5.62, "DD-r²SCAN": 6.33, "HISS": 6.49, "r²SCAN": 4.47}, "level_above_valence_band_eV": {"HSE06": 3.86, "DD-r²SCAN": 4.31, "HISS": 4.55, "r²SCAN": 3.11}, "distance_between_the_minima_u½Å": {"HSE06": 2.51, "DD-r²SCAN": 2.5, "HISS": 2.55, "r²SCAN": 2.4}, "longest_move_of_an_atom_Å": {"HSE06": 0.12, "DD-r²SCAN": 0.14, "HISS": 0.13, "r²SCAN": 0.13}, "part_of_each_relaxation_energy_from_ions_beyond_the_cell_eV": 0.29, "states": [{"charge": 0, "net_spin_μB": 1, "structure_in_HSE06": "One C lies 0.60 Å from a 4-fold site of O, with 1 N at 1.43 Å, 2 Zr at 2.19 to 2.20 Å, 2 Hf at 2.38 to 2.61 Å and 4 O at 2.61 to 2.82 Å. One N lies 0.54 Å from a 4-fold site of O, with 1 C at 1.43 Å, 2 Zr at 2.15 to 2.16 Å, 2 Hf at 2.41 to 2.56 Å and 2 O at 2.71 to 2.73 Å. Those two atoms are 1.43 Å apart.", "relaxation_energy_eV": {"HSE06": 1.07, "DD-r²SCAN": 1.11, "HISS": 1.16, "r²SCAN": 1.0}, "phonon_energy_meV": {"HSE06": 33, "DD-r²SCAN": 34, "HISS": 34, "r²SCAN": 33}, "Huang_Rhys_factor": {"HSE06": 27.0, "DD-r²SCAN": 28.0, "HISS": 29.0, "r²SCAN": 25.0}}, {"charge": -1, "net_spin_μB": 0, "structure_in_HSE06": "One C lies 0.48 Å from a 4-fold site of O, with 1 N at 1.57 Å, 2 Zr at 2.17 to 2.18 Å, 2 Hf at 2.24 to 2.42 Å and 3 O at 2.66 to 2.79 Å. One N lies 0.53 Å from a 4-fold site of O, with 1 C at 1.57 Å, 2 Zr at 2.13 to 2.15 Å, 2 Hf at 2.40 to 2.42 Å and 2 O at 2.70 to 2.73 Å. Those two atoms are 1.57 Å apart.", "relaxation_energy_eV": {"HSE06": 0.99, "DD-r²SCAN": 1.03, "HISS": 1.08, "r²SCAN": 0.92}, "phonon_energy_meV": {"HSE06": 31, "DD-r²SCAN": 32, "HISS": 33, "r²SCAN": 31}, "Huang_Rhys_factor": {"HSE06": 26.0, "DD-r²SCAN": 26.0, "HISS": 28.0, "r²SCAN": 24.0}}], "electron_capture": {"reaction": "C_O–N_O(0) + e⁻ → C_O–N_O(-1)", "centre": "neutral", "energy_released_eV": {"HSE06": 1.76, "DD-r²SCAN": 2.02, "HISS": 1.94, "r²SCAN": 1.36}, "barrier_on_the_curves_eV": {"r²SCAN": 0.07}, "Marcus's_barrier_eV": {"HSE06": 0.13, "DD-r²SCAN": 0.21, "HISS": 0.15, "r²SCAN": 0.04}, "emitted_light_eV": {"HSE06": 0.77, "DD-r²SCAN": 0.99, "HISS": 0.86, "r²SCAN": 0.44}, "its_width_at_0_K_eV": {"HSE06": 0.49, "DD-r²SCAN": 0.5, "HISS": 0.51}, "absorbed_light_that_frees_the_carrier_eV": {"HSE06": 2.83, "DD-r²SCAN": 3.12, "HISS": 3.1, "r²SCAN": 2.36}, "doubts_on_the_cross_section": "With the coupling at C_O–N_O(0) instead, HSE06 gives 4.3e-19 cm².", "direct_multiphonon_cross_section_at_300_K_cm²": {"HSE06": 8.4e-17, "DD-r²SCAN": 7.4e-18, "HISS": 4.5e-17, "r²SCAN": 1e-15}, "its_range_among_the_hybrids_in_decades": 1.1, "in_HSE06": {"coupling_eV_per_u½Å": 0.016, "coupling_taken_at": "C_O–N_O(-1)", "Sommerfeld_factor_at_300_K": 1.0, "coefficient_at_300_K_cm³_per_s": 7.3e-10, "cross_section_cm²": {"150 K": 5.3e-17, "450 K": 1.5e-16}, "its_activation_energy_near_300_K_eV": 0.03}}, "hole_capture": {"reaction": "C_O–N_O(-1) + h⁺ → C_O–N_O(0)", "centre": "attractive", "energy_released_eV": {"HSE06": 3.86, "DD-r²SCAN": 4.31, "HISS": 4.55, "r²SCAN": 3.11}, "barrier_on_the_curves_eV": {"DD-r²SCAN": "over 2.5", "HISS": "over 2.5"}, "Marcus's_barrier_eV": {"HSE06": 1.95, "DD-r²SCAN": 2.47, "HISS": "over 2.5", "r²SCAN": 1.2}, "emitted_light_eV": {"HSE06": 2.79, "DD-r²SCAN": 3.21, "HISS": 3.4, "r²SCAN": 2.11}, "its_width_at_0_K_eV": {"HSE06": 0.52, "DD-r²SCAN": 0.53, "HISS": 0.54, "r²SCAN": 0.51}, "absorbed_light_that_frees_the_carrier_eV": {"HSE06": 4.85, "DD-r²SCAN": 5.34, "HISS": 5.63, "r²SCAN": 4.02}, "doubts_on_the_cross_section": "In HSE06 the capture releases over three times its relaxation energy, where one vibration gives far too little, and other routes usually take over. The coupling along the line is very weak, as it is where symmetry forbids it, so other vibrations, or a band just past the edge, may carry the capture. An attractive centre often captures much faster through its hydrogen-like states.", "direct_multiphonon_cross_section_at_300_K_cm²": {"HSE06": "under 1e-24", "DD-r²SCAN": "under 1e-24", "HISS": "under 1e-24", "r²SCAN": "under 1e-24"}, "in_HSE06": {"coupling_eV_per_u½Å": 0.0006, "coupling_taken_at": "C_O–N_O(0)", "Sommerfeld_factor_at_300_K": 9.0}}, "agreement_between_methods": {"the_level_lies": {"in the gap's upper half": "HSE06, DD-r²SCAN, HISS and r²SCAN"}, "the_lower_barrier_on_the_curves_is": {"the electron's": "HSE06, DD-r²SCAN, HISS and r²SCAN"}, "the_electron's_capture_is": {"inverted": "HSE06, DD-r²SCAN, HISS and r²SCAN"}, "the_hole's_capture_is": {"inverted": "HSE06, DD-r²SCAN, HISS and r²SCAN"}, "range_of_λ_among_the_hybrids_as_percent_of_its_mean": 8}, "atoms_in_HSE06": {"orbital_that_takes_the_carrier": "By Löwdin's projections at x = 0.5 and one k-point, which can make like atoms differ, it has 41% on C1 (mostly p), 13% on N1 (mostly p), 10% on Hf1 (mostly d) and 7% on Hf4 (mostly d), and 2% on the half of the atoms that is furthest from the defect.", "bonds_and_near_distances_that_change_most_Å_from_0_to_-1": ["Hf4–C1 2.606 → 2.422", "Hf3–N1 2.559 → 2.404", "C1–N1 1.426 → 1.575", "Hf1–C1 2.380 → 2.241", "Zr2–O5 2.768 → 2.905", "Hf4–O6 2.034 → 2.118"], "columns": "atom | place at x = 0, in Å from the defect's middle | move to x = 1, in Å | moments at x = 0 and 1, in μB | Bader charges likewise", "nearest_atoms": ["C1 | 0.07 0.04 -0.71 | 0.00 0.00 -0.12 | 0.42 0.00 | -0.75 -1.20", "N1 | -0.07 -0.04 0.71 | 0.05 0.06 0.03 | 0.16 0.00 | -1.52 -1.51", "Zr1 | -1.72 1.10 -0.06 | 0.03 -0.05 -0.02 | 0.02 0.00 | 2.57 2.56", "Zr2 | 1.34 -1.57 0.11 | -0.06 0.03 -0.05 | 0.03 0.00 | 2.58 2.57", "Hf1 | 1.43 0.94 -2.45 | -0.03 -0.01 0.04 | 0.09 0.00 | 2.72 2.66", "Hf2 | -1.21 -1.35 2.38 | 0.01 0.01 -0.03 | 0.03 0.00 | 2.77 2.75", "Hf3 | 1.48 1.01 2.45 | -0.03 -0.04 -0.07 | 0.03 0.00 | 2.76 2.74", "Hf4 | -1.19 -1.45 -2.44 | 0.05 0.05 0.07 | 0.07 0.00 | 2.74 2.70", "O1 | -0.61 -2.48 -0.75 | -0.01 -0.05 0.04 | 0.03 0.00 | -1.36 -1.36", "O2 | 0.54 -2.41 1.87 | 0.02 0.01 0.00 | 0.00 0.00 | -1.38 -1.38", "O3 | 2.58 -0.38 1.28 | 0.02 -0.03 -0.03 | 0.00 0.00 | -1.38 -1.38", "O4 | 1.99 2.00 -0.72 | 0.04 0.03 0.01 | 0.03 0.00 | -1.36 -1.36", "O5 | 3.10 -3.01 1.68 | 0.03 -0.04 0.04 | 0.00 0.00 | -1.40 -1.39", "O6 | -2.10 -3.06 -3.27 | 0.01 -0.01 0.03 | 0.01 0.00 | -1.37 -1.39"]}, "curves_in_HSE06": {"columns": "x | Q in u½Å | the cell's energy in eV above its own minimum, of C_O–N_O(0) | of C_O–N_O(-1). Brackets mark a point that the curve leaves out, as one charge's electrons are changing their state there or before it, and a dash one that wasn't obtained.", "points": ["-1.75 | -4.39 | 2.588 | –", "-1.29 | -3.24 | 1.405 | (3.384)", "-0.85 | -2.15 | 0.606 | 2.324", "-0.42 | -1.05 | 0.144 | 1.396", "0.00 | 0.00 | 0.000 | 0.705", "0.25 | 0.63 | 0.050 | 0.401", "0.50 | 1.26 | 0.198 | 0.180", "0.75 | 1.88 | 0.442 | 0.045", "1.00 | 2.51 | 0.781 | 0.000", "1.44 | 3.62 | 1.607 | 0.145", "1.89 | 4.75 | 2.755 | 0.609", "2.34 | 5.87 | 4.199 | 1.412", "2.79 | 7.01 | 5.972 | 2.616"]}, "host_crystal": {"primitive_cell_Å": ["0.0000 5.0511 0.0000", "-0.0077 0.0000 5.0781", "5.2654 0.0000 -0.0080"], "supercell_matrix": [[-2, 1, -1], [1, -2, -1], [-1, -2, 1]], "nearest_image_Å": 12.5, "means_over_directions_in_r²SCAN": {"optical_permittivity": 4.88, "static_permittivity": 23.6, "mean_longitudinal_optical_phonon_meV": 83}, "masses_of_one_band_and_valley_in_HSE06": {"electron": {"density_of_states": 1.8, "harmonic_mean": 1.8}, "hole": {"density_of_states": 2.5, "harmonic_mean": 1.7}}}, "notes_on_the_results": {"notes_with_values_in_HSE06_unless_they_name_another_method": ["This C_O–N_O(-1) lies 0.11 eV above the lowest that was found at that charge, which lies on site 1 of O's 4 kinds (1 Hf and 2 Zr at a mean 2.11 Å in the crystal) and site 4 of O's 4 kinds (2 Hf and 2 Zr at a mean 2.19 Å in the crystal). The level between the two charges' lowest states, which needs a change of site, is at 3.75 eV from the valence band's edge."]}, "run_times": ["HSE06 relaxation and search for lower electronic states in our DFT code, 4 runs (144 atoms): 29 to 39 s each on one H100.", "HSE06 in our DFT code: both charges' relaxations, the points of both curves, and the searches for lower electronic states (144 atoms): 239 s on one H100.", "HSE06 relaxation of the perfect supercell, and band edges in the primitive cell, in our DFT code (144 atoms): 24 s on one H200.", "HSE06 electron–phonon couplings with the band edges in our DFT code (144 atoms): 161 s on one H100.", "DD-r²SCAN in our DFT code: both charges' relaxations, the points of both curves, and the searches for lower electronic states (144 atoms): 316 s on one H100.", "DD-r²SCAN relaxation of the perfect supercell, and band edges in the primitive cell, in our DFT code (144 atoms): 24 s on one H200.", "HISS in our DFT code: both charges' relaxations, the points of both curves, and the searches for lower electronic states (144 atoms): 468 s on one H100.", "HISS relaxation of the perfect supercell, and band edges in the primitive cell, in our DFT code (144 atoms): 34 s on one H200.", "r²SCAN in our DFT code: both charges' relaxations, the points of both curves, and the searches for lower electronic states (144 atoms): 1,136 s on 32 vCPUs (Intel Xeon 6975P-C).", "r²SCAN relaxation of the perfect supercell, and band edges in the primitive cell, in our DFT code (144 atoms): 17 s on 32 vCPUs (AMD EPYC)."]}